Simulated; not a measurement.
{"formula": "FeCoAl12", "space_group": "Amm2", "property": "plasma frequency and Fermi velocity", "method": {"name": "r²SCAN", "program": "The DFT code and BoltzTraP2 26.3.1", "known_error": "In our tests on 28 metals, its plasma frequencies missed the measured ones by 13% in the median and were mostly too high, most of all in the magnets Fe and FeSn, at 1.7 and 2.6 times the measured."}, "notes": ["BoltzTraP2 interpolated the bands from 1210 irreducible k-points. The sums over the Fermi surface are at 300 K, without spin–orbit coupling. The plasma frequency is Drude's, unscreened. All electrons are taken to have one mean free path λ, which isn't calculated. Correlations that make electrons heavier are left out.", "The remaining notes are on the crystal's structure and ground state.", "r²SCAN puts the magnetic metals Cr, Fe and Co too low in energy beside many of their compounds, so one that has been made can seem unstable, most of all where that element is among its competing phases."], "values": {"plasma_frequency_eV": 3.48, "rms_fermi_velocity_1e5_m_per_s": 4.51, "resistivity_times_mean_free_path_1e-16_ohm_m2": 19.8, "lowest_plasma_frequency_eV": 2.92, "highest_plasma_frequency_eV": 3.78, "resistivity_times_mean_free_path_along_best_axis_1e-16_ohm_m2": 15.7, "resistivity_times_mean_free_path_along_worst_axis_1e-16_ohm_m2": 26.1}, "structure": {"cell": {"a": 8.677, "b": 7.371, "c": 6.412}, "sites": [["Fe", "2a", 0, 0, 0], ["Co", "2b", 0.5, 0, 0.0762], ["Al", "4c", 0.1515, 0, 0.6866], ["Al", "4c", 0.3481, 0, 0.392], ["Al", "4d", 0, 0.1808, 0.3318], ["Al", "4e", 0.5, 0.1816, 0.745], ["Al", "8f", 0.2499, 0.1779, 0.0378]], "relaxed_in": "r²SCAN", "starting_structure": "a guess, made by putting other elements into another crystal's structure, and relaxing or resizing it with learned potentials"}, "ground_state": {"method": "r²SCAN", "program": "dft", "energy_above_hull_meV_per_atom": 31, "magnetic_order": "none"}, "notes_on_the_results": {"notes": ["The plasma frequency is 3.78 eV along a, 3.66 along c and 2.92 along b, with a root mean square of 3.48.", "The resistivity times λ is 15.7 × 10⁻¹⁶ Ω m² along a, 20.4 along c and 26.1 along b, with a harmonic mean of 19.8."]}, "run_times": {"this_property": ["r²SCAN single point with band energies, 7 runs (14 atoms, 216 k-points): from 9 s (bands at 80 k-points) to 36 s (bands at 1,210 k-points) on 16 vCPUs (AMD EPYC), summing to 2.3 min.", "BoltzTraP2, band interpolation and Boltzmann transport, 4 runs (14 atoms, 6 bands): from 6 s (80 irreducible k-points) to 10 s (1,210 irreducible k-points) on 4 vCPUs, summing to 33 s.", "Together these used 38 vCPU-minutes."]}}